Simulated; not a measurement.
{"material": "amorphous Ga₀.₆Zr₀.₄O₁.₂₄N₀.₃₁ on Si", "family": "amorphous insulators on silicon, germanium and other cubic channels", "design": {"channel": "Si", "host": "Ga", "guest": "Zr", "share": 0.4, "nitrogen": 0.2}, "what": "one periodic stack of amorphous Ga₀.₆Zr₀.₄O₁.₂₄N₀.₃₁ and Si(001), with two interfaces", "formula": "Ga30Zr20N18O74Si88", "method": "A stack is periodic, with two abrupt interfaces on Si(001), and has no native oxide, interlayer, hydrogen or fixed charge. The insulator has just enough extra anions to take the electrons of the faces' cut bonds. The insulator was melted and quenched between the faces by the learned potential PET-MAD, with every mass set to 25 u, under restraints that keep the channel whole, its back bonds free of anions, the anions apart and the film unpolarised. Then r²SCAN relaxed it for up to about eight steps at one k-point, with the channel's inner planes held, and lined up the two sides by the potentials at their atoms. The insulator's edges are medians over 6 cells of the glass alone, which PET-MAD quenched and r²SCAN relaxed. They are from PBE0 with 1/ε∞ of exact exchange, in one snapshot of PET-MAD's zero-point and 300 K vibrations. The channel's edges are HSE06's at r²SCAN's lattice, with the valence edge raised as spin–orbit coupling raises r²SCAN's. The code is our DFT code, but for the channel's lattice and spin–orbit shift and the glass's ε∞, which are VASP's.", "check_against_measurements": {"summary": "This method failed its check, against internal photoemission from one group on 12 channels and photoemission from seven groups on silicon. Between channels, a change in the insulator's conduction edge over the channel's valence edge was 0.68 eV off (root mean square), where 0.5 was allowed and predicting no change gives 0.70. A change of insulator was 0.69 eV off for electrons, against 0.64, and 0.87 for holes, against 0.92. Without silica, both were about twice as far off as predicting no change. Against internal photoemission, the conduction edges of insulators other than silica lay 0.5 eV too low on silicon, on average, and 0.5 eV too high on germanium. Barriers for holes were 0.7 eV too high on average, and Al₂O₃'s and HfO₂'s on silicon 0.9 to 2.3 eV too high. Nine of the alloy channels weren't compared, SiGe among them. The channel's gap, which the barrier for electrons subtracts, is unchecked, as are the density, the permittivity and the bonds.", "properties": {}}, "caveats": ["The potential feels no long-range field, and it sets where the ions near the interface end up, and so the interface's dipole. Melting eight pairs again in r²SCAN moved their mean barriers by up to 0.7 eV, and the standard errors leave that out.", "A stack has a gap if r²SCAN gives it over 0.3 eV at its one k-point. The others are averaged in, and the mean is unsound if they are the majority.", "By our own rule, a cell is partly crystallised if its cations' strongest Bragg peak is over half a perfect crystal's. Glassy ones have 0.15 to 0.4 of it, and some lie between.", "The hybrid's gaps of these glasses can miss those of real films by about 2 eV either way. Silica's is 9.9 eV against a measured 8.9 (Afanas'ev and Stesmans, 2000)."], "this_stack": {"electron_barrier_ev": 0.853, "hole_barrier_ev": 2.413, "r2scan_gap_at_one_k_point_ev": 0.045}, "mean_of_all_stacks": {"electron_barrier_ev": 0.492, "hole_barrier_ev": 2.775, "percent_with_a_gap": 60.0}, "partly_crystallised": false, "strongest_bragg_peak_of_the_cations": 0.181, "mean_atom_of_the_channel_faces": {"bonds_to_insulator_anions": 2.0, "bonds_to_insulator_cations": 0.0, "bonds_along_the_face": 0.0, "share_with_under_four_bonds": 0.0}, "largest_force_left_ev_angstrom": 0.108, "quench_ps": 14.4, "structure_from_learned_potential": {"lattice_angstrom": [[10.88, 0.0, 0.0], [0.0, 10.88, 0.0], [0.0, 0.0, 32.161]], "sites_fractional": [["Si", 0.0197, 0.0184, 0.4225], ["Si", 0.2266, 0.2264, 0.4268], ["Si", 0.0181, 0.512, 0.4189], ["Si", 0.2309, 0.7186, 0.4234], ["Si", 0.5252, 0.9935, 0.4332], ["Si", 0.7256, 0.214, 0.4285], ["Si", 0.5152, 0.5194, 0.4186], ["Si", 0.7347, 0.7197, 0.4195], ["Si", 0.1277, 0.3663, 0.3799], ["Si", 0.3784, 0.1128, 0.3885], ["Si", 0.1268, 0.8702, 0.3826], ["Si", 0.3736, 0.6254, 0.3778], ["Si", 0.6256, 0.3643, 0.3832], ["Si", 0.8713, 0.122, 0.382], ["Si", 0.6262, 0.8712, 0.3815], ["Si", 0.8782, 0.6198, 0.3776], ["Si", 0.9958, 0.2476, 0.3387], ["Si", 0.2531, 0.998, 0.3409], ["Si", 0.0005, 0.7523, 0.3381], ["Si", 0.249, 0.4961, 0.3377], ["Si", 0.4956, 0.2431, 0.3413], ["Si", 0.7496, 0.9974, 0.3388], ["Si", 0.4994, 0.7524, 0.3378], ["Si", 0.7471, 0.4924, 0.3387], ["Si", 0.125, 0.125, 0.296], ["Si", 0.375, 0.375, 0.296], ["Si", 0.125, 0.625, 0.296], ["Si", 0.375, 0.875, 0.296], ["Si", 0.625, 0.125, 0.296], ["Si", 0.875, 0.375, 0.296], ["Si", 0.625, 0.625, 0.296], ["Si", 0.875, 0.875, 0.296], ["Si", 0.0, 0.0, 0.2537], ["Si", 0.25, 0.25, 0.2537], ["Si", 0.0, 0.5, 0.2537], ["Si", 0.25, 0.75, 0.2537], ["Si", 0.5, 0.0, 0.2537], ["Si", 0.75, 0.25, 0.2537], ["Si", 0.5, 0.5, 0.2537], ["Si", 0.75, 0.75, 0.2537], ["Si", 0.125, 0.375, 0.2114], ["Si", 0.375, 0.125, 0.2114], ["Si", 0.125, 0.875, 0.2114], ["Si", 0.375, 0.625, 0.2114], ["Si", 0.625, 0.375, 0.2114], ["Si", 0.875, 0.125, 0.2114], ["Si", 0.625, 0.875, 0.2114], ["Si", 0.875, 0.625, 0.2114], ["Si", 0.0, 0.25, 0.1691], ["Si", 0.25, 0.0, 0.1691], ["Si", 0.0, 0.75, 0.1691], ["Si", 0.25, 0.5, 0.1691], ["Si", 0.5, 0.25, 0.1691], ["Si", 0.75, 0.0, 0.1691], ["Si", 0.5, 0.75, 0.1691], ["Si", 0.75, 0.5, 0.1691], ["Si", 0.125, 0.125, 0.1269], ["Si", 0.375, 0.375, 0.1269], ["Si", 0.125, 0.625, 0.1269], ["Si", 0.375, 0.875, 0.1269], ["Si", 0.625, 0.125, 0.1269], ["Si", 0.875, 0.375, 0.1269], ["Si", 0.625, 0.625, 0.1269], ["Si", 0.875, 0.875, 0.1269], ["Si", 0.9895, 0.0104, 0.0842], ["Si", 0.2458, 0.2525, 0.0854], ["Si", 0.9964, 0.5073, 0.0818], ["Si", 0.2493, 0.7527, 0.0847], ["Si", 0.5055, 0.9968, 0.0814], ["Si", 0.7491, 0.2513, 0.0839], ["Si", 0.4947, 0.5088, 0.0871], ["Si", 0.752, 0.7518, 0.0813], ["Si", 0.1273, 0.3822, 0.0418], ["Si", 0.3703, 0.126, 0.044], ["Si", 0.1234, 0.886, 0.0471], ["Si", 0.3803, 0.6344, 0.0424], ["Si", 0.6233, 0.3879, 0.0478], ["Si", 0.8649, 0.1319, 0.0365], ["Si", 0.639, 0.8809, 0.0346], ["Si", 0.8774, 0.633, 0.0347], ["Si", 0.0179, 0.2433, 0.9992], ["Si", 0.2219, 0.0266, 0.0017], ["Si", 0.9944, 0.7942, 0.9981], ["Si", 0.279, 0.4864, 0.0017], ["Si", 0.4789, 0.279, 0.01], ["Si", 0.7857, 0.985, 0.9839], ["Si", 0.5238, 0.7328, 0.9964], ["Si", 0.721, 0.5153, 0.9985], ["Ga", 0.1874, 0.9558, 0.7848], ["N", 0.5691, 0.6087, 0.6912], ["O", 0.8082, 0.8931, 0.8117], ["O", 0.9727, 0.8607, 0.6483], ["Zr", 0.9027, 0.2642, 0.6653], ["Ga", 0.1222, 0.7784, 0.5611], ["N", 0.1302, 0.1276, 0.8965], ["O", 0.837, 0.4164, 0.7088], ["Ga", 0.1772, 0.6923, 0.6512], ["N", 0.444, 0.814, 0.8409], ["Ga", 0.8066, 0.4843, 0.5783], ["O", 0.727, 0.0182, 0.9391], ["Ga", 0.2784, 0.787, 0.8474], ["O", 0.5795, 0.5698, 0.8729], ["O", 0.4501, 0.4051, 0.5389], ["O", 0.2846, 0.2337, 0.6896], ["O", 0.1404, 0.8191, 0.8838], ["O", 0.272, 0.2933, 0.8243], ["O", 0.1362, 0.7597, 0.7051], ["O", 0.7848, 0.2585, 0.4717], ["Ga", 0.4276, 0.6319, 0.6592], ["Zr", 0.5491, 0.216, 0.913], ["Ga", 0.8827, 0.4321, 0.9267], ["Ga", 0.3638, 0.3546, 0.7806], ["O", 0.9622, 0.7253, 0.7699], ["O", 0.2023, 0.4924, 0.5294], ["O", 0.6097, 0.0503, 0.8228], ["N", 0.5038, 0.9086, 0.4782], ["O", 0.7159, 0.4651, 0.5264], ["O", 0.4797, 0.569, 0.6072], ["O", 0.09, 0.7645, 0.9599], ["O", 0.3798, 0.378, 0.9904], ["O", 0.7172, 0.1212, 0.7511], ["N", 0.9245, 0.3709, 0.8715], ["O", 0.4967, 0.2962, 0.6268], ["Zr", 0.9154, 0.8639, 0.5127], ["O", 0.2405, 0.9631, 0.9573], ["O", 0.2692, 0.5444, 0.6602], ["Ga", 0.6177, 0.1985, 0.7904], ["N", 0.1678, 0.7917, 0.8016], ["Zr", 0.0261, 0.0258, 0.6182], ["N", 0.2488, 0.0085, 0.7313], ["O", 0.1541, 0.4283, 0.8924], ["N", 0.7649, 0.395, 0.6269], ["O", 0.1689, 0.5252, 0.8137], ["O", 0.1214, 0.1217, 0.4353], ["Ga", 0.3781, 0.1245, 0.7245], ["O", 0.475, 0.7735, 0.9512], ["N", 0.3293, 0.7891, 0.6516], ["O", 0.9385, 0.1821, 0.6097], ["O", 0.2599, 0.2827, 0.4715], ["Zr", 0.597, 0.8658, 0.8095], ["O", 0.7392, 0.8968, 0.5375], ["O", 0.7159, 0.1975, 0.8878], ["N", 0.9575, 0.4391, 0.5512], ["O", 0.1282, 0.6104, 0.4323], ["O", 0.4298, 0.4818, 0.8103], ["Zr", 0.1844, 0.398, 0.6941], ["O", 0.3049, 0.639, 0.8814], ["O", 0.7771, 0.7724, 0.4661], ["O", 0.5706, 0.8783, 0.7425], ["N", 0.6699, 0.3518, 0.8117], ["Ga", 0.3965, 0.7903, 0.5062], ["O", 0.7446, 0.4316, 0.9574], ["N", 0.9601, 0.472, 0.4652], ["O", 0.9686, 0.565, 0.9402], ["Zr", 0.2962, 0.1497, 0.8669], ["O", 0.9641, 0.9639, 0.4654], ["Zr", 0.9423, 0.7995, 0.7142], ["Ga", 0.0597, 0.2811, 0.8983], ["Ga", 0.598, 0.511, 0.8189], ["O", 0.0313, 0.7103, 0.5152], ["O", 0.626, 0.1057, 0.4406], ["Ga", 0.0005, 0.4818, 0.8296], ["O", 0.0237, 0.0146, 0.7676], ["O", 0.6636, 0.8431, 0.8731], ["O", 0.9921, 0.0937, 0.6797], ["Ga", 0.3742, 0.8774, 0.6029], ["Zr", 0.7384, 0.5353, 0.6713], ["N", 0.7638, 0.643, 0.6017], ["Zr", 0.1098, 0.4493, 0.5898], ["Zr", 0.1217, 0.6275, 0.9179], ["N", 0.0133, 0.9151, 0.5631], ["O", 0.2776, 0.757, 0.4688], ["O", 0.0493, 0.3913, 0.6459], ["O", 0.2925, 0.8159, 0.555], ["Zr", 0.5222, 0.7314, 0.8917], ["O", 0.629, 0.6168, 0.4314], ["O", 0.2773, 0.0238, 0.825], ["Zr", 0.7634, 0.0089, 0.8728], ["Ga", 0.6632, 0.258, 0.6219], ["Ga", 0.0478, 0.5419, 0.5082], ["O", 0.2074, 0.0543, 0.623], ["O", 0.0502, 0.2807, 0.7253], ["Zr", 0.6404, 0.9839, 0.5869], ["Ga", 0.5354, 0.7033, 0.7386], ["Ga", 0.4218, 0.4136, 0.5939], ["O", 0.8702, 0.6653, 0.6792], ["O", 0.7294, 0.1819, 0.6703], ["Ga", 0.0923, 0.1105, 0.724], ["N", 0.5449, 0.6843, 0.5238], ["O", 0.9798, 0.2978, 0.9528], ["Ga", 0.8485, 0.3894, 0.4982], ["Ga", 0.6001, 0.6762, 0.5813], ["O", 0.622, 0.6218, 0.9854], ["O", 0.4786, 0.0771, 0.6816], ["O", 0.2693, 0.3342, 0.603], ["Zr", 0.6642, 0.0172, 0.6983], ["O", 0.615, 0.663, 0.7881], ["O", 0.4443, 0.0347, 0.5967], ["N", 0.4537, 0.4792, 0.4639], ["O", 0.9823, 0.6359, 0.8566], ["Ga", 0.8464, 0.0309, 0.7779], ["O", 0.1162, 0.132, 0.9901], ["O", 0.2348, 0.552, 0.9602], ["O", 0.3565, 0.7211, 0.7387], ["O", 0.2948, 0.4522, 0.7411], ["N", 0.0786, 0.6534, 0.6043], ["O", 0.8507, 0.1307, 0.8262], ["Ga", 0.9476, 0.4299, 0.7539], ["Ga", 0.2908, 0.852, 0.7062], ["O", 0.6678, 0.1562, 0.578], ["Zr", 0.9817, 0.7978, 0.8308], ["O", 0.5343, 0.8237, 0.595], ["Ga", 0.6377, 0.8146, 0.4978], ["Ga", 0.9103, 0.7226, 0.6212], ["O", 0.4589, 0.2208, 0.763], ["Ga", 0.5594, 0.5133, 0.5084], ["O", 0.9324, 0.9301, 0.8796], ["Zr", 0.3541, 0.1643, 0.632], ["Zr", 0.1912, 0.6281, 0.7623], ["Zr", 0.0765, 0.9535, 0.9237], ["Ga", 0.7961, 0.2859, 0.8446], ["O", 0.4462, 0.0825, 0.8968], ["O", 0.7059, 0.9509, 0.6421], ["O", 0.411, 0.3233, 0.8913], ["N", 0.9232, 0.9153, 0.9742], ["O", 0.5557, 0.2137, 0.9735], ["O", 0.8217, 0.9313, 0.724], ["Ga", 0.3269, 0.4143, 0.4969], ["O", 0.0748, 0.525, 0.7255], ["Zr", 0.3148, 0.46, 0.8625]]}, "structure_after_r2scan": {"lattice_angstrom": [[10.88, 0.0, 0.0], [0.0, 10.88, 0.0], [0.0, 0.0, 32.161]], "sites_fractional": [["Si", 0.0188, 0.0185, 0.4231], ["Si", 0.2255, 0.226, 0.4269], ["Si", 0.0177, 0.5111, 0.419], ["Si", 0.23, 0.7178, 0.4239], ["Si", 0.5251, 0.9925, 0.4332], ["Si", 0.7244, 0.2134, 0.4286], ["Si", 0.5145, 0.519, 0.419], ["Si", 0.7342, 0.7181, 0.4197], ["Si", 0.1278, 0.3661, 0.38], ["Si", 0.3777, 0.1119, 0.3887], ["Si", 0.1259, 0.87, 0.3831], ["Si", 0.3735, 0.6256, 0.3779], ["Si", 0.6248, 0.3637, 0.3834], ["Si", 0.8709, 0.122, 0.3822], ["Si", 0.6264, 0.8709, 0.3815], ["Si", 0.8783, 0.6194, 0.3776], ["Si", 0.9956, 0.2475, 0.3389], ["Si", 0.2521, 0.9977, 0.3412], ["Si", 0.0004, 0.7522, 0.3384], ["Si", 0.2487, 0.4962, 0.338], ["Si", 0.495, 0.2426, 0.3416], ["Si", 0.7493, 0.9974, 0.339], ["Si", 0.4995, 0.7522, 0.3381], ["Si", 0.7464, 0.492, 0.3391], ["Si", 0.125, 0.125, 0.296], ["Si", 0.375, 0.375, 0.296], ["Si", 0.125, 0.625, 0.296], ["Si", 0.375, 0.875, 0.296], ["Si", 0.625, 0.125, 0.296], ["Si", 0.875, 0.375, 0.296], ["Si", 0.625, 0.625, 0.296], ["Si", 0.875, 0.875, 0.296], ["Si", 0.0, 0.0, 0.2537], ["Si", 0.25, 0.25, 0.2537], ["Si", 0.0, 0.5, 0.2537], ["Si", 0.25, 0.75, 0.2537], ["Si", 0.5, 0.0, 0.2537], ["Si", 0.75, 0.25, 0.2537], ["Si", 0.5, 0.5, 0.2537], ["Si", 0.75, 0.75, 0.2537], ["Si", 0.125, 0.375, 0.2114], ["Si", 0.375, 0.125, 0.2114], ["Si", 0.125, 0.875, 0.2114], ["Si", 0.375, 0.625, 0.2114], ["Si", 0.625, 0.375, 0.2114], ["Si", 0.875, 0.125, 0.2114], ["Si", 0.625, 0.875, 0.2114], ["Si", 0.875, 0.625, 0.2114], ["Si", 0.0, 0.25, 0.1691], ["Si", 0.25, 0.0, 0.1691], ["Si", 0.0, 0.75, 0.1691], ["Si", 0.25, 0.5, 0.1691], ["Si", 0.5, 0.25, 0.1691], ["Si", 0.75, 0.0, 0.1691], ["Si", 0.5, 0.75, 0.1691], ["Si", 0.75, 0.5, 0.1691], ["Si", 0.125, 0.125, 0.1269], ["Si", 0.375, 0.375, 0.1269], ["Si", 0.125, 0.625, 0.1269], ["Si", 0.375, 0.875, 0.1269], ["Si", 0.625, 0.125, 0.1269], ["Si", 0.875, 0.375, 0.1269], ["Si", 0.625, 0.625, 0.1269], ["Si", 0.875, 0.875, 0.1269], ["Si", 0.9891, 0.0101, 0.0845], ["Si", 0.2455, 0.2519, 0.0855], ["Si", 0.9963, 0.5067, 0.0823], ["Si", 0.2496, 0.7523, 0.0851], ["Si", 0.5051, 0.9967, 0.0818], ["Si", 0.7487, 0.2512, 0.0842], ["Si", 0.4944, 0.509, 0.0871], ["Si", 0.7511, 0.752, 0.0814], ["Si", 0.1268, 0.3823, 0.0423], ["Si", 0.3702, 0.1246, 0.0443], ["Si", 0.1233, 0.8846, 0.0478], ["Si", 0.379, 0.6342, 0.0423], ["Si", 0.6228, 0.386, 0.048], ["Si", 0.8644, 0.1314, 0.0368], ["Si", 0.6373, 0.8808, 0.0346], ["Si", 0.8772, 0.6316, 0.0354], ["Si", 0.0182, 0.2423, 0.0003], ["Si", 0.2208, 0.0251, 0.0027], ["Si", 0.9944, 0.7921, 0.9992], ["Si", 0.2791, 0.4843, 0.0026], ["Si", 0.4785, 0.2775, 0.0103], ["Si", 0.7857, 0.9836, 0.985], ["Si", 0.5236, 0.7309, 0.997], ["Si", 0.7209, 0.5141, 0.9996], ["Ga", 0.1838, 0.9529, 0.7847], ["N", 0.5672, 0.6093, 0.6914], ["O", 0.8085, 0.8872, 0.812], ["O", 0.9706, 0.8579, 0.6486], ["Zr", 0.9018, 0.2629, 0.6657], ["Ga", 0.1207, 0.7757, 0.5615], ["N", 0.129, 0.1227, 0.8967], ["O", 0.8339, 0.4142, 0.7092], ["Ga", 0.1747, 0.6902, 0.6513], ["N", 0.4431, 0.8098, 0.8412], ["Ga", 0.8038, 0.4819, 0.5787], ["O", 0.7281, 0.0136, 0.9396], ["Ga", 0.2777, 0.7837, 0.8481], ["O", 0.5779, 0.5656, 0.8727], ["O", 0.4467, 0.4056, 0.5395], ["O", 0.2822, 0.2308, 0.6902], ["O", 0.1388, 0.8148, 0.8842], ["O", 0.2673, 0.2915, 0.8239], ["O", 0.134, 0.7581, 0.705], ["O", 0.783, 0.2582, 0.4718], ["Ga", 0.4254, 0.63, 0.6595], ["Zr", 0.545, 0.2116, 0.9131], ["Ga", 0.8818, 0.4277, 0.9275], ["Ga", 0.3595, 0.3517, 0.7802], ["O", 0.9679, 0.7187, 0.7695], ["O", 0.1992, 0.4893, 0.5296], ["O", 0.6076, 0.0455, 0.8224], ["N", 0.5041, 0.9065, 0.478], ["O", 0.7139, 0.4633, 0.5267], ["O", 0.4789, 0.5663, 0.6077], ["O", 0.0887, 0.7607, 0.9608], ["O", 0.3797, 0.3764, 0.9908], ["O", 0.7174, 0.1186, 0.7515], ["N", 0.922, 0.3657, 0.8722], ["O", 0.4937, 0.293, 0.6267], ["Zr", 0.9142, 0.8628, 0.5132], ["O", 0.2387, 0.9608, 0.9582], ["O", 0.2666, 0.5425, 0.6599], ["Ga", 0.6146, 0.1944, 0.7906], ["N", 0.1656, 0.7903, 0.8026], ["Zr", 0.0231, 0.0246, 0.6184], ["N", 0.2446, 0.0053, 0.7308], ["O", 0.1515, 0.4245, 0.8914], ["N", 0.7626, 0.3932, 0.6274], ["O", 0.1674, 0.5242, 0.8134], ["O", 0.1197, 0.1224, 0.4358], ["Ga", 0.3752, 0.1204, 0.7252], ["O", 0.4744, 0.7708, 0.9516], ["N", 0.3271, 0.7863, 0.6517], ["O", 0.9387, 0.1823, 0.6098], ["O", 0.2587, 0.2827, 0.4716], ["Zr", 0.5949, 0.8619, 0.8099], ["O", 0.7382, 0.8932, 0.5382], ["O", 0.712, 0.1921, 0.8878], ["N", 0.9544, 0.4373, 0.5513], ["O", 0.1279, 0.6091, 0.4325], ["O", 0.4283, 0.4771, 0.8101], ["Zr", 0.1831, 0.3963, 0.6938], ["O", 0.3034, 0.6346, 0.8816], ["O", 0.7766, 0.7697, 0.4663], ["O", 0.566, 0.8762, 0.7431], ["N", 0.6689, 0.3467, 0.8119], ["Ga", 0.3961, 0.7893, 0.5063], ["O", 0.7443, 0.4297, 0.9586], ["N", 0.9581, 0.4713, 0.4651], ["O", 0.9678, 0.5611, 0.9404], ["Zr", 0.2936, 0.1472, 0.8663], ["O", 0.9624, 0.9651, 0.4661], ["Zr", 0.9404, 0.7953, 0.7144], ["Ga", 0.0587, 0.2761, 0.8989], ["Ga", 0.5961, 0.5059, 0.8188], ["O", 0.0284, 0.7086, 0.5159], ["O", 0.6247, 0.1055, 0.4407], ["Ga", 0.0026, 0.4755, 0.8313], ["O", 0.0208, 0.0124, 0.7668], ["O", 0.662, 0.838, 0.8732], ["O", 0.9859, 0.0897, 0.6796], ["Ga", 0.3731, 0.8746, 0.6033], ["Zr", 0.735, 0.5327, 0.672], ["N", 0.7619, 0.6403, 0.6022], ["Zr", 0.106, 0.4483, 0.59], ["Zr", 0.1209, 0.6242, 0.919], ["N", 0.0109, 0.9119, 0.564], ["O", 0.2755, 0.7556, 0.4696], ["O", 0.0448, 0.3928, 0.6457], ["O", 0.291, 0.8135, 0.5553], ["Zr", 0.5218, 0.727, 0.8923], ["O", 0.6279, 0.6161, 0.4314], ["O", 0.276, 0.0237, 0.8236], ["Zr", 0.7622, 0.0034, 0.874], ["Ga", 0.6609, 0.256, 0.6229], ["Ga", 0.0461, 0.5408, 0.5081], ["O", 0.2042, 0.0531, 0.6236], ["O", 0.0459, 0.2773, 0.7235], ["Zr", 0.6388, 0.9812, 0.5873], ["Ga", 0.5309, 0.7011, 0.7393], ["Ga", 0.4177, 0.412, 0.5945], ["O", 0.8675, 0.6614, 0.6793], ["O", 0.7276, 0.1802, 0.6709], ["Ga", 0.0894, 0.1062, 0.7231], ["N", 0.5437, 0.6837, 0.5242], ["O", 0.9796, 0.2945, 0.9535], ["Ga", 0.8482, 0.3881, 0.4986], ["Ga", 0.5988, 0.6742, 0.5816], ["O", 0.6227, 0.6207, 0.9861], ["O", 0.4761, 0.073, 0.6822], ["O", 0.2656, 0.3338, 0.604], ["Zr", 0.6634, 0.0149, 0.6991], ["O", 0.6131, 0.6586, 0.788], ["O", 0.4423, 0.0321, 0.5975], ["N", 0.4517, 0.4814, 0.4645], ["O", 0.9809, 0.6311, 0.8569], ["Ga", 0.8448, 0.0262, 0.7787], ["O", 0.117, 0.1319, 0.9914], ["O", 0.2335, 0.547, 0.9605], ["O", 0.3522, 0.7185, 0.7395], ["O", 0.2922, 0.45, 0.7406], ["N", 0.0759, 0.6515, 0.6045], ["O", 0.8504, 0.1245, 0.8272], ["Ga", 0.9473, 0.4247, 0.754], ["Ga", 0.2893, 0.8493, 0.7063], ["O", 0.6672, 0.1533, 0.5792], ["Zr", 0.9804, 0.7933, 0.8321], ["O", 0.5335, 0.8211, 0.5959], ["Ga", 0.6375, 0.8125, 0.4981], ["Ga", 0.9079, 0.7208, 0.6213], ["O", 0.4555, 0.2174, 0.7635], ["Ga", 0.5571, 0.5128, 0.5092], ["O", 0.9308, 0.9248, 0.8808], ["Zr", 0.3529, 0.161, 0.6329], ["Zr", 0.1843, 0.6287, 0.7628], ["Zr", 0.0763, 0.949, 0.9245], ["Ga", 0.7945, 0.2802, 0.8451], ["O", 0.4419, 0.0785, 0.8964], ["O", 0.7046, 0.9499, 0.6425], ["O", 0.4087, 0.3198, 0.8909], ["N", 0.9238, 0.9141, 0.9757], ["O", 0.5528, 0.2106, 0.9734], ["O", 0.8176, 0.9245, 0.7247], ["Ga", 0.3258, 0.4146, 0.497], ["O", 0.0715, 0.5215, 0.7255], ["Zr", 0.3137, 0.4569, 0.8623]]}, "definitions": "The barrier for holes is the channel's valence edge less the insulator's, and that for electrons is the insulator's conduction edge less the channel's. By our own rule, the glass's valence edge passes over one filled level for every 20 anions, which in oxides usually puts it 0.2 to 0.7 eV under the highest, and with nitrogen can put it further. Its conduction edge passes over up to as many empty levels that are spread over fewer than ten atoms.", "run_times": ["r²SCAN and HSE06 on the channel's crystal in our DFT code (8 atoms): 26 s on 16 vCPUs (Intel Xeon).", "melt, quench and vibrations of the glass with PET-MAD, 6 runs (115 atoms): 1,080 to 1,860 s each on 4 vCPUs (Intel Xeon).", "r²SCAN relaxation of the glass in our DFT code, 6 runs (115 atoms): 143 to 589 s each on 16 vCPUs (AMD EPYC, Intel Xeon).", "levels of the glass in our DFT code, once with HSE06 and twice with dielectric-dependent PBE0, 6 runs (115 atoms): 314 to 599 s each on 16 vCPUs (AMD EPYC, Intel Xeon).", "melt and quench of the insulator on the channel with PET-MAD, 10 runs (230 atoms): 1,176 to 1,352 s each on 16 vCPUs (AMD EPYC, Intel Xeon).", "r²SCAN relaxation of the stack in our DFT code, 10 runs (230 atoms): 109 to 415 s each on 16 vCPUs (AMD EPYC, Intel Xeon)."]}